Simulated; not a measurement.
{"formula": "Sn2S3", "space_group": "Pnma", "property": "barrier to an atom's migration", "of": {"atom": "S", "mechanism": "interstitial", "path": "the easiest"}, "method": {"name": "r²SCAN+rVV10 in a supercell, on paths from nudged elastic bands in the learned potential PET-MAD", "program": "The DFT code, with UPET 0.3.1 and ASE 3.30 for the paths", "known_error": "For insulators' own interstitials we have compared only four barriers with measurements, and plain r²SCAN was 0.2 to 0.4 eV too low for F in three fluorites, and 0.06 for Ag in AgBr."}, "notes": ["The barrier is the least energy, above the lowest form of one isolated interstitial, at which the hops that were found join into an endless path. The energy to make the interstitial, its binding to other defects, and zero-point motion are left out.", "The supercell has 80 atoms and repeats every 11.7 Å, with the crystal's lattice held. The supercell is neutral, but its interstitial may pass charge to the crystal's bands, and a real one may be charged.", "The potential's own figures and the hops' lengths come from structures that the learned potential PET-MAD relaxed and DFT didn't. The potential was trained on r²SCAN.", "Within one search, any second potential only recalculates the energies, with no atom moved, and its figures aren't given here.", "An element's sites are numbered in the order in which the structure lists them.", "The search follows a limited number of forms and hops, and can miss a lower path.", "Fixed settings of the search for hops, unless a run says otherwise: BFGS relaxes the defect's forms to 0.015 eV/Å or for 150 steps, whichever comes first. Each hop is first relaxed halfway along, in up to 5 of the roomiest ways past the atoms in between. Only hops that may bear on a barrier, and a few more, get a band, by one of those ways. Another way gets one only if its middle lies below that band's top, so a lower way can be missed. A band starts with 5 to 9 images between its ends, and has springs of 1 eV/Å² and the improved tangent. FIRE moves it to 0.3 eV/Å or for 25 steps, and then, with its top image climbing and looser limits for the others, to 0.04 eV/Å or for 80 steps. A band that passes a resting place is split there. A top image that hasn't settled is then moved on its own, by BFGS. A hop is given up if its ends relax to other places, if over 0.12 eV/Å is left on its top image, or if an atom jumps over 2.2 Å between images. In a larger cell BFGS relaxes each form and saddle to 0.01 eV/Å or for 110 steps, with a saddle kept from moving along its unstable mode, or along its band if none is found. It counts as lost there if its fastest atom's distance to one of its 4 nearest neighbours changes by over 0.3 Å. Any band still running 120 minutes into the search is stopped, and so is any relaxation at 180 minutes.", "Fixed settings of the denser bands in PET-MAD: up to 12 hops that still have no saddle, and may decide the easiest path or the barrier that was asked for, get such bands from two starts, and keep the lower. Those have 7 to 35 images between their ends, whatever number the run has set, and springs of 5 eV/Å². FIRE moves them whole for up to 250 steps, and only then do their top images climb, by BFGS. They are given up 220 minutes into the search, and in this potential the search's other two limits on time are 180 minutes longer than usual.", "Fixed settings of DFT's correction of a hop: it takes up to 10 quasi-Newton steps, which start from the potential's force constants and move no atom over 0.2 Å. They end once the next is predicted to change the energy by under 0.02 eV, or 0.06 after the last that is allowed, and that change is added. A saddle whose first forces reach 0.15 eV/Å (rms) is also tested by a step off it, if any step is left.", "The values leave out spin–orbit coupling."], "caution": "Some of these results are doubtful; see the notes after them.", "values": {"barrier_eV": 0.49, "path_crosses_the_crystal": "along b", "hops_calculated_in_DFT": [{"between": "form E and form E", "atoms_move_by_Å": [1.79, 0.86, 0.86], "saddle_above_the_lowest_form_eV": 0.46}, {"between": "form H and form H", "atoms_move_in_step": false, "atoms_move_by_Å": [1.79, 0.9, 0.9], "saddle_above_the_lowest_form_eV": 0.49}, {"between": "form F and form F", "length_Å": 2.34, "direction": "along b", "saddle_above_the_lowest_form_eV": 0.52}, {"between": "form A and form G", "atoms_move_by_Å": [1.43, 0.85], "saddle_above_the_lowest_form_eV": 0.53}, {"between": "form E and form D", "atoms_move_in_step": false, "atoms_move_by_Å": [1.96, 1.21, 0.78], "saddle_above_the_lowest_form_eV": 0.61}, {"between": "form E and form G", "atoms_move_by_Å": [2.15, 1.24, 0.86], "saddle_above_the_lowest_form_eV": 0.65}, {"between": "form E and form E", "only_turns_in_place": true, "atoms_move_by_Å": [1.05, 1.05], "saddle_above_the_lowest_form_eV": 0.67}, {"between": "form E and form E", "atoms_move_in_step": false, "atoms_move_by_Å": [2.28, 1.21, 0.86], "saddle_above_the_lowest_form_eV": 0.68}, {"between": "form B and form D", "atoms_move_by_Å": [1.1, 0.78], "saddle_above_the_lowest_form_eV": 0.73}], "energy_above_the_lowest_form_eV": {"form A": 0.0, "form B": 0.1, "form C": 0.17, "form F": 0.17, "form E": 0.19, "form D": 0.24, "form H": 0.49}, "by_the_learned_potential_alone": {"barrier_without_size_correction_eV": null, "energies_along_the_limiting_hop_without_size_correction_eV": [0.51, 0.52, 0.53, 0.52, 0.5, 0.51, 0.55, 0.52, 0.49, 0.51, 0.53, 0.52, 0.51], "limiting_hop_bows_by_Å": 0.2}}, "structure": {"cell": {"a": 8.974, "b": 3.758, "c": 14.084}, "sites": [["Sn", "4c", 0.0213, 0.25, 0.1682], ["Sn", "4c", 0.163, 0.25, 0.5517], ["S", "4c", 0.0199, 0.25, 0.3935], ["S", "4c", 0.1633, 0.25, 0.996], ["S", "4c", 0.2844, 0.25, 0.7122]], "relaxed_in": "r²SCAN+rVV10", "starting_structure": "a measured one from the Crystallography Open Database"}, "ground_state": {"method": "r²SCAN+rVV10", "program": "dft", "energy_above_hull_meV_per_atom": 0, "magnetic_order": "none"}, "notes_on_the_results": {"notes": ["As the potential relaxes it in this supercell, without DFT, the interstitial can rest in several forms. Form A is a pair of S atoms 2.02 Å apart, in place of one on a site of S3. Form B, which is 0.09 eV higher, is at (0.18, 0.25, 0.88), with 2 Sn at 2.81 Å, 1 S at 2.01 Å and 1 more S at 2.77 Å. Form C, which is 0.11 eV higher, is at (0.21, 0.25, 0.82), with 2 Sn at 2.91 Å, 1 S at 2.01 Å and 1 more S at 2.77 Å. Form D, which is 0.25 eV higher, is a pair of S atoms 2.00 Å apart, in place of one on a site of S2. Form E, which is 0.25 eV higher, is a pair of S atoms 1.99 Å apart, in place of one on a site of S1. Form F, which is 0.27 eV higher, is at (0.17, 0.06, 0.82), with 1 Sn at 2.53 Å and 1 S at 2.05 Å. Form G, which is 0.36 eV higher, is a pair of S atoms 2.01 Å apart, in place of one on a site of S3. Form H, which is 0.51 eV higher, is a pair of S atoms 1.99 Å apart, in place of one on a site of S2. As DFT relaxed form F, an atom moved 0.8 Å, so its energy may be another form's.", "The limiting hop is nearly flat, with its middle a little below its ends, so the barrier is the interstitial's own energy at those, above its lowest form. The search found no way from form A onto the endless path that is as low as the path itself, whose forms lie about 0.5 eV or more above that one. That difference is part of the barrier, which therefore suits interstitials that have had time to settle among their forms. One that is already on the path moves more easily. For the limiting saddle, 2 of the other forms and 3 of the other saddles, DFT's energy is that of a structure which the potential relaxed and DFT didn't, since DFT's forces on it were already small.", "The barrier isn't corrected for the strain between the defect and its periodic copies, which is often worth 0.1 eV. The potential's correction, from a cell of 320 atoms (20.6 Å), wasn't applied, since its energies shift there against each other by up to 0.19 eV, which is more than strain would explain, so the cell's size may matter more than usual. The potential's own barrier is about the same in both cells, at 0.55 and 0.53 eV.", "Where the potential has the limiting hop's saddle, the S that moves farthest has 2 Sn at 2.81 Å and 2 S at 2.26 to 2.32 Å (of the other atoms the nearest is S, at 3.17 Å). If its nearest Sn at the saddle had stayed where they are in the perfect crystal, they would be 2.56 Å away. In the potential, and before any correction for the cell's size, the limiting hop has a resting place on the way, 0.05 eV below the saddle.", "The interstitial and the saddle were both started with a spin, and ended with none.", "On the potential's interstitial and saddle, r²SCAN+rVV10 found forces of 0.05 eV/Å (rms). Relaxing the interstitial in r²SCAN+rVV10 moved atoms by up to 0.08 Å. That took 1 step for the interstitial.", "Of 40 candidate hops, the potential has a finished band for 21. The search dropped 10 of the 40 beforehand, for lying over about 5 eV halfway or for sliding to another resting place. With no correction for the cell's size, it has the limiting hop's top at 0.55 eV. The lowest hops that this calculation left to the potential are one from form B to form C, of 0.96 Å along ⟨102⟩, with its top at 0.28 eV; one from form A to form E, in which 3 atoms move together, by 2.22, 1.27 and 0.86 Å, at 0.62 eV; one from form F to form G, in which 2 atoms move together, by 1.43 and 0.92 Å, at 0.66 eV. Those with no finished band include one from form C to form F, of 0.82 Å, whose roughly relaxed middle lies at 0.39 eV.", "No barrier is given for all three directions, since one candidate hop's saddle wasn't reached or wasn't sought, and the learned potential's rough energy halfway along it, 0.39 eV in this supercell, leaves open that this hop gives a lower path, once 0.14 eV is allowed for that energy's error.", "The potential's own barrier has no value, since the interstitial's forms shift against each other by 0.19 eV between supercells of 80 and 320 atoms. Taken as they stand, its energies give 0.55 eV in this supercell.", "The remaining notes are on the crystal's structure and ground state.", "At its size, the gap in r²SCAN+rVV10 is typically 20 to 40% too narrow, by our tests, and can be under half the real one."]}, "run_times": {"this_property": ["The learned potential PET-MAD, relaxations and nudged elastic bands for an interstitial's hops, then single points of the smaller cell in PET-OMat (81 atoms, at least 21 paths, minima and saddles relaxed again with 321 atoms): 2.3 h on 16 vCPUs (AMD EPYC).", "The learned potential PET-MAD, finite-difference Hessian to precondition DFT's steps, 16 runs (81 atoms): 79 s to 1.8 min each on 4 vCPUs (AMD EPYC), summing to 26 min.", "r²SCAN+rVV10 single point, 30 runs (81 atoms, 4 k-points, spin-polarised): 26 to 53 s each on 16 vCPUs (AMD EPYC), summing to 19 min.", "Together these used 43 vCPU-hours."]}}